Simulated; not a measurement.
{"formula": "YCoB2", "space_group": "Pnma", "property": "relaxed structure and formation energy", "method": {"name": "r²SCAN", "program": "dft", "known_error": "On alloys and other crystals with few anions or none in our tests, it missed measured formation enthalpies by 0.05 eV per atom and volumes by 1.5% on average. Its competing phases and elements may have used any of our builds. Put on one zero, their energies agreed within 0.13 meV per atom in nine of ten, but about one magnetic run in fifty ended in another state."}, "notes": ["A learned potential took the relaxation's first steps, and DFT finished it. No distortion of lower symmetry was looked for, except any that an order of spins or orbitals brings, so the crystal may be unstable against one.", "The hull is built from a list of measured and predicted phases of these elements, in the same method. Most of those were relaxed by a learned potential and then loosely by DFT, which in a few left the potential's cell as it was.", "In our tests the cohesive energies of 22 transition metals missed by 0.4 eV per atom on average, and a compound carries its elements' errors in proportion.", "The formation energy is relative to hcp Y (ferromagnetic in r²SCAN, unlike the real metal; the moments lower that metal by about 40 meV per Y atom), ferromagnetic fcc Co (lower in r²SCAN than its usual form) and α-rhombohedral B.", "Our list of phases has no other structure of this formula, so none was compared.", "r²SCAN puts the magnetic metals Cr, Fe and Co too low in energy beside many of their compounds, so one that has been made can seem unstable, most of all where that element is among its competing phases. In our tests, the formation energies of CoSb, Co₂P, Zr₂Co, HfCo₂, FeGe, FeSi and Cr₃Si lay about 0.1 to 0.2 eV per atom above measured ones, but those of Pt's alloys with Cr or Fe (CrPt₃, FePt, FePt₃ and Fe₃Pt) lay about as far below.", "r²SCAN can choose the wrong magnetic order, or give one to a crystal that really has none."], "caution": "Some of these results are doubtful; see the notes after them.", "structure": {"cell": {"a": 5.766, "b": 5.222, "c": 6.096}, "sites": [["Y", "4c", 0.0053, 0.25, 0.1571], ["Co", "4c", 0.1824, 0.25, 0.6805], ["B", "8d", 0.1251, 0.5884, 0.4576]], "relaxed_in": "r²SCAN", "before_relaxation": {"source": "a calculated one from the Alexandria database", "space_group": "Pnma", "cell": {"a": 5.815, "b": 5.234, "c": 6.072}, "sites": [["Y", "4c", 0.0042, 0.25, 0.155], ["Co", "4c", 0.1814, 0.25, 0.6753], ["B", "8d", 0.1249, 0.5879, 0.4572]]}}, "values": {"formation_energy_eV_per_atom": -0.49, "energy_above_hull_meV_per_atom": 77, "cohesive_energy_eV_per_atom": 5.8, "band_gap_eV": 0.11, "gap_is_direct": false, "least_direct_gap_eV": 0.18, "density_g_per_cm3": 6.13, "volume_Å3_per_atom": 11.47, "magnetic_order": "antiferromagnetic", "kind_of_order_is_decided_in_this_method": true, "net_moment_μB_per_formula_unit": 0.0, "dimensions_of_bonding": 3, "is_polar": false, "nearest_neighbours_Å": {"B–B": 1.69, "Co–B": 2.14, "Y–B": 2.6}, "neighbours": {"Y": "8 B at 2.60 to 2.90 Å, 6 Co at 2.78 to 3.18 Å and 4 Y (2 at 3.10 and 2 at 3.24 Å)", "Co": "6 B (2 at 2.14, 2 at 2.19 and 2 at 2.25 Å), 6 Y at 2.78 to 3.18 Å and 2 Co at 3.00 Å", "B": "2 B at 1.69 and 1.79 Å (121° apart), 3 Co (1 at 2.14, 1 at 2.19 and 1 at 2.25 Å) and 4 Y at 2.60 to 2.90 Å"}, "lowest_mixture_of_other_formulas": [{"formula": "YCo2B2", "space_group": "I4/mmm", "share_of_atoms": 0.573, "formation_energy_eV_per_atom": -0.526, "structure_is_from": "the Materials Project"}, {"formula": "Y2B5", "space_group": "P2_1/c", "share_of_atoms": 0.292, "formation_energy_eV_per_atom": -0.668, "structure_is_by_analogy": true}, {"formula": "Y5Co2B6", "space_group": "R-3m", "share_of_atoms": 0.135, "formation_energy_eV_per_atom": -0.52, "structure_is_by_analogy": true}], "energy_above_that_mixture_meV_per_atom": 77}, "notes_on_the_results": {"notes": ["The relaxed crystal is itself among the listed phases, one from Alexandria.", "The band gap is indirect, from a point near k = (0.02, 0.5, 0.27) to Γ. The least direct gap lies at Γ. Here k is in the reciprocal axes of the conventional cell.", "Calculated moments can open a gap as narrow as this crystal's in one that is really a metal, as r²SCAN's do in TaSe₂, though a real gap may also be wider."]}, "run_times": {"relaxation_and_ground_state": ["The learned potential PET-OMat, first guess at the structure, which DFT may not use (16 atoms): 10 s on 4 vCPUs (AMD EPYC).", "r²SCAN single point, 5 runs (16 atoms): from 15 s (250 k-points, light settings) to 21 s (54 k-points, spin-polarised) on 4 vCPUs (AMD EPYC), summing to 87 s.", "r²SCAN single point, 16 runs: from 9 s (16 atoms, 490 k-points) to 50 s (32 atoms, 128 k-points, spin-polarised, light settings) on 16 vCPUs, summing to 7.0 min.", "r²SCAN relaxation, 3 runs (16 atoms): from 10 s (216 k-points, 5 steps) to 64 s (192 k-points, spin-polarised, 9 steps) on 16 vCPUs (AMD EPYC), summing to 89 s.", "r²SCAN single point with band energies, 3 runs (16 atoms, 192 k-points, spin-polarised): from 15 s (bands at 13 k-points) to 26 s (bands at 144 k-points) on 16 vCPUs (AMD EPYC), summing to 61 s.", "Together these used 2.7 vCPU-hours."]}}